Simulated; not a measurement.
{"formula": "CaHfO3", "space_group": "P4/mbm", "property": "band gap", "method": {"name": "HSE06, without phonons or spin–orbit coupling, but for the values that name the coupling", "program": "dft", "known_error": "In our tests on crystals other than halides to which it gave 4 to 6 eV, HSE06 missed 14 measured band gaps by 0.4 eV on average, nearly always too narrow, and 28 edges of absorption by as much, either way."}, "notes": ["The change that spin–orbit coupling makes to the gap is from HSE06 made self-consistent with it."], "caution": "The crystal's structure or ground state is in some doubt; see the notes after the results.", "structure": {"cell": {"a": 5.623, "c": 4.099}, "sites": [["Ca", "2c", 0, 0.5, 0.5], ["Hf", "2a", 0, 0, 0], ["O", "2b", 0, 0, 0.5], ["O", "4g", 0.1765, 0.6765, 0]], "relaxed_in": "r²SCAN", "starting_structure": "a calculated one from the Alexandria database"}, "values": {"band_gap_eV": 5.27, "gap_type": "direct", "valence_top_at": "Γ", "conduction_bottom_at": "Γ", "least_direct_gap_eV": 5.27, "band_gap_with_spin_orbit_eV": 5.16, "least_direct_gap_with_spin_orbit_eV": 5.16}, "ground_state": {"method": "r²SCAN", "program": "dft", "energy_above_hull_meV_per_atom": 71, "band_gap_eV": 4.18, "band_gap_with_spin_orbit_eV": 4.07, "magnetic_order": "none"}, "notes_on_the_results": {"notes": ["The remaining notes are on the crystal's structure and ground state.", "The crystal lies 71 meV per atom above another structure of this formula, one from the Materials Project in space group Pnma."]}, "run_times": {"this_property": ["HSE06 single point with band energies (10 atoms, 54 k-points, bands at 4 k-points): 17 s on 16 vCPUs (AMD EPYC).", "HSE06 single point (10 atoms, 36 k-points): 6 s on 16 vCPUs (AMD EPYC).", "HSE06+SOC single point (10 atoms, 36 k-points): 23 s on 16 vCPUs (AMD EPYC).", "Together these used 12 vCPU-minutes."]}}